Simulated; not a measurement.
{"material": "Zr₃Au on Cd₂SeTe(110)", "family": "metallic compounds on III–V and II–VI semiconductors", "design": {"semiconductor": "Cd2SeTe", "face": "(110)", "contact": "Zr3Au"}, "name": "Zr₃Au on Cd₂SeTe(110)", "semiconductor": "Cd2SeTe", "semiconductor_face": "(110)", "contact": "Zr3Au", "contact_structure": "relaxed from COD 1510331", "contact_space_group": "Pm-3n", "spin": "none, so any magnetic order is left out", "terminating_element": null, "segregated_element": null, "method": "Periodic cells of alternating semiconductor and contact, each with two interfaces and its own orientation of the contact, which takes the strain. The learned potential PET-MAD chose each cell's endings and arrangement. Our DFT code then relaxed all but the semiconductor's middle in r²SCAN (PAW, 480 eV). A barrier joins r²SCAN's Fermi level to the bulk's HSE06 band edges through the electrostatic potential in that middle, with spin–orbit coupling in the valence edge. It and the interface energy are means of the cell's two interfaces. The interface energy is against the bulk semiconductor and the strained contact, whose strain energy is the learned potential's, at the chemical potentials given, which are in the middle of any range that is left free, and against the pure element for any added atoms. That with no reservoir has each cell at the potentials that favour it least, of those that the two crystals allow with the difference between the two mixed elements held as given. A relaxation has settled once its forces are under 0.12 eV/Å and the next step promises under 0.03 eV, or once they are under 0.35 eV/Å and two steps have gained under 0.03 eV.", "check_against_measurements": {"summary": "This method failed its comparison with measurements on such contacts. Against 47 published barriers of cleanly laid contacts on III–V crystals, nearly all pure metals and two on an antimony-covered face, it was 0.30 eV off (root mean square), and 0.19 eV too low on average. The difference between two contacts on one crystal was 0.22 eV off, which is worse than the 0.17 eV of predicting none, though the difference between two semiconductors under one metal did beat that. These compounds, the ordered alloys and interface energies are unchecked. So these values are this method's, and aren't known to be a real contact's.", "properties": {}}, "notes": ["every interface is clean and at 0 K; the search lets the outer 3 to 4 Å of each crystal mix, which for a reactive metal can take up most or all of the contact, as that may be only 11 Å thick", "the search is short and can miss the lowest arrangement, and the barriers have no image lowering or band bending", "the k-mesh is shifted to leave out the zone's centre, so states at a band's very edge aren't sampled; a negative barrier means that the Fermi level lies in the band, and its size is rough", "VASP supplied the band edges' small steps from the k-mesh to the true extrema, and the spin–orbit shift", "the two mixed elements' chemical potentials differ as the energies of formation of CdSe and CdTe do, or as nearly as the contact allows", "Cd₂SeTe is an ordered crystal, which stands for the alloy with equal parts", "a parent compound's calculated gap is 0.2 to 0.4 eV too narrow, so this crystal's is probably narrower than the real alloy's", "the comparison with measurements above has no II–VI crystal; in a separate one, electron barriers on ZnS, ZnTe and CdTe were nearly 0.4 eV too low"], "caution": "Some of these results are doubtful; see the notes after them.", "electron_barrier_eV": -0.37, "hole_barrier_eV": 1.47, "hse06_band_gap_eV": 1.1, "interface_energy_J_per_m2": -0.16, "interface_energy_with_no_reservoir_J_per_m2": 0.28, "values_are": "means over the cells", "cells_without_a_result": 0, "barrier_standard_error_eV": 0.14, "barrier_standard_error_is": "from the 0.14 eV by which such a contact's cells usually scatter", "chemical_potentials_against_the_elements_eV": {"Cd": -0.55, "Se": -0.95, "Te": -0.55, "Zr": -0.26, "Au": -0.77}, "cells": [{"contact_face": "(110)", "contact_strains_percent": [0.1, -0.6], "area_angstrom2": 85.4, "formula": "Au15Cd30Se19Te18Zr48", "electron_barrier_eV": -0.37, "hole_barrier_eV": 1.47, "interface_energy_J_per_m2": -0.16, "depth_of_the_deepest_atom_whose_bonding_differs_from_the_bulks_angstrom": 4.3, "k_mesh": [4, 2, 1], "largest_force_eV_per_angstrom": 0.051, "relaxation_settled": true, "thickest_mixed_layer_angstrom": 1.9, "contact_atoms": 63, "contact_atoms_over_3.6_angstrom_from_the_semiconductors": 37, "structure_from_the_learned_potential": {"lattice_angstrom": [[4.501, 6.324, 0.0], [-9.002, 6.324, 0.0], [-2.312, 6.159, 40.39]], "species": ["Zr", "Zr", "Zr", "Zr", "Au", "Au", "Au", "Au", "Zr", "Se", "Zr", "Zr", "Zr", "Zr", "Se", "Zr", "Zr", "Se", "Zr", "Se", "Te", "Te", "Te", "Cd", "Cd", "Cd", "Se", "Cd", "Se", "Cd", "Se", "Cd", "Cd", "Te", "Cd", "Te", "Cd", "Te", "Se", "Cd", "Se", "Cd", "Se", "Cd", "Cd", "Te", "Cd", "Te", "Cd", "Te", "Se", "Cd", "Se", "Cd", "Se", "Cd", "Cd", "Te", "Cd", "Te", "Cd", "Te", "Se", "Cd", "Se", "Cd", "Se", "Cd", "Cd", "Cd", "Te", "Te", "Te", "Cd", "Cd", "Cd", "Se", "Te", "Se", "Zr", "Te", "Se", "Te", "Zr", "Zr", "Zr", "Cd", "Au", "Au", "Au", "Zr", "Zr", "Zr", "Zr", "Zr", "Zr", "Zr", "Zr", "Zr", "Zr", "Zr", "Zr", "Au", "Au", "Au", "Au", "Zr", "Zr", "Zr", "Zr", "Zr", "Zr", "Zr", "Zr", "Zr", "Zr", "Zr", "Zr", "Au", "Au", "Au", "Au", "Zr", "Zr", "Zr", "Zr", "Zr", "Zr", "Zr", "Zr"], "cartesian_positions_angstrom": [[-0.068, 8.474, -14.798], [-1.159, 2.152, -14.687], [-4.511, 11.626, -14.285], [-5.425, 5.385, -14.18], [-2.773, 9.336, -14.236], [-2.657, 4.469, -14.02], [-7.491, 7.678, -13.878], [1.674, 6.295, -13.681], [0.113, 3.82, -12.863], [-3.973, 7.343, -12.579], [-1.255, 6.768, -12.724], [-5.696, 9.346, -12.614], [-3.196, 2.558, -11.994], [-2.358, 9.554, -11.57], [-4.45, 11.336, -11.35], [-6.535, 6.437, -11.341], [-0.45, 1.263, -11.484], [-4.698, 4.536, -11.114], [1.752, 5.545, -11.004], [-1.03, 5.059, -10.747], [1.714, 2.752, -10.106], [2.112, 7.97, -9.257], [-2.58, 8.163, -8.963], [-4.868, 6.394, -8.724], [-7.74, 6.014, -8.644], [-0.343, 6.526, -8.542], [-4.476, 4.709, -6.698], [-2.295, 9.694, -6.606], [-4.588, 11.105, -6.747], [2.226, 3.148, -6.929], [-0.016, 4.693, -6.706], [-2.251, 3.226, -6.748], [-4.501, 6.213, -4.5], [-2.25, 7.905, -4.5], [-4.501, 12.537, -4.5], [-6.751, 7.905, -4.5], [0.0, 6.213, -4.5], [2.25, 7.905, -4.5], [-4.501, 4.744, -2.25], [-2.25, 9.598, -2.25], [-4.501, 11.068, -2.25], [2.25, 3.273, -2.25], [0.0, 4.744, -2.25], [-2.25, 3.273, -2.25], [-4.501, 6.213, 0.0], [-2.25, 7.905, 0.0], [-4.501, 12.537, 0.0], [-6.751, 7.905, 0.0], [0.0, 6.213, 0.0], [2.25, 7.905, 0.0], [-4.501, 4.744, 2.25], [-2.25, 9.598, 2.25], [-4.501, 11.068, 2.25], [2.25, 3.273, 2.25], [0.0, 4.744, 2.25], [-2.25, 3.273, 2.25], [-4.501, 6.213, 4.5], [-2.25, 7.905, 4.5], [-4.501, 12.537, 4.5], [-6.751, 7.905, 4.5], [0.0, 6.213, 4.5], [2.25, 7.905, 4.5], [-4.475, 4.676, 6.699], [-2.226, 9.576, 6.752], [-4.501, 10.977, 6.683], [2.13, 3.248, 6.81], [-0.013, 4.839, 6.816], [-2.148, 3.232, 6.773], [-4.648, 6.652, 8.364], [0.178, 0.265, 8.396], [2.239, 7.806, 9.038], [-2.206, 7.843, 9.023], [-6.751, 8.172, 9.278], [-0.053, 5.925, 9.458], [-0.857, 3.478, 10.42], [-3.038, 8.816, 11.461], [-2.966, 11.429, 11.831], [-3.284, 4.574, 12.186], [2.05, 5.907, 12.467], [-0.49, 5.211, 12.998], [-0.005, 2.297, 13.007], [-1.01, 7.845, 13.145], [-5.129, 8.114, 13.341], [1.599, 8.338, 13.738], [-5.634, 5.207, 13.808], [-4.622, 12.058, 13.813], [-2.874, 9.239, 14.965], [-2.842, 4.639, 15.1], [-7.382, 7.52, 15.206], [1.616, 5.775, 15.2], [-0.221, 3.482, 15.755], [-1.01, 6.895, 15.769], [-5.689, 9.935, 15.858], [-4.564, 6.794, 16.007], [-2.876, 11.514, 16.776], [-5.042, 3.661, 16.856], [3.842, 6.734, 16.946], [1.632, 8.35, 16.974], [-6.812, 8.432, 17.894], [-2.248, 5.204, 17.832], [-3.39, 8.369, 17.864], [1.022, 5.172, 17.867], [-5.119, 6.0, 18.821], [-0.609, 2.837, 18.81], [-5.103, 10.723, 18.8], [-0.619, 7.568, 18.81], [-7.905, 6.766, 19.797], [-3.439, 3.65, 19.848], [-2.289, 9.956, 19.806], [2.182, 6.748, 19.873], [-5.103, 8.352, 20.802], [-0.632, 5.202, 20.792], [-2.871, 6.775, 20.794], [1.646, 3.607, 20.792], [-4.536, 11.5, 21.736], [-0.105, 8.362, 21.767], [-5.682, 5.207, 21.78], [-1.146, 2.066, 21.708], [-2.856, 9.144, 22.774], [1.631, 6.014, 22.766], [-7.379, 7.57, 22.727], [-2.849, 4.399, 22.815], [-5.716, 9.963, 23.694], [-1.192, 6.7, 23.777], [-4.503, 6.759, 23.723], [0.011, 3.757, 23.678], [-2.815, 11.538, 24.688], [1.582, 8.327, 24.635], [-0.552, 9.95, 24.744], [3.874, 6.734, 24.615]]}, "structure_relaxed_in_r2scan": {"lattice_angstrom": [[4.501, 6.324, 0.0], [-9.002, 6.324, 0.0], [-2.394, 6.24, 40.358]], "species": ["Zr", "Zr", "Zr", "Zr", "Au", "Au", "Au", "Au", "Zr", "Se", "Zr", "Zr", "Zr", "Zr", "Se", "Zr", "Zr", "Se", "Zr", "Se", "Te", "Te", "Te", "Cd", "Cd", "Cd", "Se", "Cd", "Se", "Cd", "Se", "Cd", "Cd", "Te", "Cd", "Te", "Cd", "Te", "Se", "Cd", "Se", "Cd", "Se", "Cd", "Cd", "Te", "Cd", "Te", "Cd", "Te", "Se", "Cd", "Se", "Cd", "Se", "Cd", "Cd", "Te", "Cd", "Te", "Cd", "Te", "Se", "Cd", "Se", "Cd", "Se", "Cd", "Cd", "Cd", "Te", "Te", "Te", "Cd", "Cd", "Cd", "Se", "Te", "Se", "Zr", "Te", "Se", "Te", "Zr", "Zr", "Zr", "Cd", "Au", "Au", "Au", "Zr", "Zr", "Zr", "Zr", "Zr", "Zr", "Zr", "Zr", "Zr", "Zr", "Zr", "Zr", "Au", "Au", "Au", "Au", "Zr", "Zr", "Zr", "Zr", "Zr", "Zr", "Zr", "Zr", "Zr", "Zr", "Zr", "Zr", "Au", "Au", "Au", "Au", "Zr", "Zr", "Zr", "Zr", "Zr", "Zr", "Zr", "Zr"], "cartesian_positions_angstrom": [[0.055, 8.344, -14.778], [-1.071, 2.069, -14.704], [-4.417, 11.531, -14.264], [-5.356, 5.307, -14.204], [-2.721, 9.199, -14.178], [-2.623, 4.35, -14.002], [-7.407, 7.615, -13.898], [1.766, 6.143, -13.722], [0.211, 3.761, -12.79], [-3.942, 7.244, -12.4], [-1.275, 6.675, -12.759], [-5.61, 9.268, -12.669], [-3.25, 2.374, -11.932], [-2.313, 9.408, -11.498], [-4.372, 11.216, -11.369], [-6.528, 6.378, -11.365], [-0.46, 1.167, -11.54], [-4.706, 4.43, -11.006], [1.748, 5.568, -10.967], [-1.008, 4.984, -10.731], [1.699, 2.724, -10.216], [2.303, 7.895, -9.181], [-2.632, 8.1, -8.861], [-4.981, 6.428, -8.672], [-7.824, 6.008, -8.695], [-0.281, 6.593, -8.667], [-4.488, 4.692, -6.659], [-2.313, 9.72, -6.605], [-4.605, 11.103, -6.716], [2.196, 3.171, -6.985], [-0.02, 4.746, -6.727], [-2.238, 3.261, -6.772], [-4.501, 6.213, -4.5], [-2.25, 7.905, -4.5], [-4.501, 12.537, -4.5], [-6.751, 7.905, -4.5], [0.0, 6.213, -4.5], [2.25, 7.905, -4.5], [-4.501, 4.744, -2.25], [-2.25, 9.598, -2.25], [-4.501, 11.068, -2.25], [2.25, 3.273, -2.25], [0.0, 4.744, -2.25], [-2.25, 3.273, -2.25], [-4.501, 6.213, 0.0], [-2.25, 7.905, 0.0], [-4.501, 12.537, 0.0], [-6.751, 7.905, 0.0], [0.0, 6.213, 0.0], [2.25, 7.905, 0.0], [-4.501, 4.744, 2.25], [-2.25, 9.598, 2.25], [-4.501, 11.068, 2.25], [2.25, 3.273, 2.25], [0.0, 4.744, 2.25], [-2.25, 3.273, 2.25], [-4.501, 6.213, 4.5], [-2.25, 7.905, 4.5], [-4.501, 12.537, 4.5], [-6.751, 7.905, 4.5], [0.0, 6.213, 4.5], [2.25, 7.905, 4.5], [-4.485, 4.661, 6.682], [-2.25, 9.563, 6.792], [-4.508, 10.995, 6.688], [2.137, 3.253, 6.818], [-0.014, 4.819, 6.778], [-2.151, 3.224, 6.796], [-4.628, 6.62, 8.378], [0.119, 0.247, 8.468], [2.198, 7.823, 9.053], [-2.21, 7.834, 9.038], [-6.75, 8.135, 9.245], [-0.032, 5.877, 9.461], [-0.897, 3.484, 10.492], [-3.019, 8.874, 11.49], [-2.994, 11.488, 11.764], [-3.322, 4.506, 12.209], [1.997, 5.969, 12.414], [-0.519, 5.202, 13.037], [-0.001, 2.274, 13.033], [-1.069, 7.827, 13.149], [-5.174, 8.216, 13.332], [1.567, 8.316, 13.791], [-5.682, 5.244, 13.764], [-4.67, 12.0, 13.763], [-2.861, 9.276, 14.979], [-2.83, 4.613, 15.114], [-7.383, 7.474, 15.195], [1.591, 5.791, 15.19], [-0.24, 3.468, 15.772], [-0.989, 6.915, 15.812], [-5.73, 9.944, 15.836], [-4.564, 6.784, 15.948], [-2.887, 11.511, 16.831], [-5.043, 3.682, 16.867], [3.848, 6.748, 16.909], [1.628, 8.363, 17.044], [-6.8, 8.452, 17.856], [-2.228, 5.241, 17.852], [-3.431, 8.314, 17.865], [1.017, 5.154, 17.865], [-5.115, 5.997, 18.821], [-0.603, 2.842, 18.812], [-5.099, 10.716, 18.808], [-0.612, 7.573, 18.822], [-7.909, 6.767, 19.748], [-3.417, 3.656, 19.842], [-2.267, 9.939, 19.763], [2.214, 6.757, 19.828], [-5.1, 8.351, 20.772], [-0.615, 5.206, 20.793], [-2.861, 6.795, 20.795], [1.653, 3.6, 20.776], [-4.52, 11.503, 21.716], [-0.068, 8.372, 21.754], [-5.69, 5.186, 21.761], [-1.132, 2.043, 21.722], [-2.848, 9.139, 22.744], [1.634, 5.989, 22.708], [-7.355, 7.549, 22.691], [-2.838, 4.41, 22.778], [-5.716, 9.918, 23.645], [-1.178, 6.693, 23.764], [-4.487, 6.75, 23.676], [0.02, 3.749, 23.704], [-2.824, 11.527, 24.672], [1.62, 8.345, 24.519], [-0.545, 9.952, 24.7], [3.885, 6.746, 24.515]]}}], "notes_on_the_results": {"notes": ["in cell 1 the two interfaces together are rich in the semiconductor's anions, as the search could choose among a face's endings and add atoms; a real contact with fewer to draw on could have another barrier", "at electron barriers under 0.14 eV the Fermi level is inside r²SCAN's own conduction band, whose electrons may hold the barrier up", "in its cell the two crystals have mixed, so the interface isn't abrupt: the barrier there is that of the mixed layer found, and not of the contact's own crystal and face, and the interface energy includes the heat of that reaction, as far as this thin cell and short search let it go", "the search could add or remove atoms at the chemical potentials given, as if from a reservoir, and the interface energy includes what that gained; had the two crystals been their only source, with pure elements left over or the alloy's proportions shifted, the same cells would give 0.28 J/m², or less if those elements reacted in turn"]}, "run_times": ["structure search with the learned potential PET-MAD (130 atoms): 1,077 s on 16 vCPUs (AMD EPYC).", "r²SCAN relaxation in our DFT code (130 atoms): 517 s on 16 vCPUs (AMD EPYC).", "r²SCAN single point in our DFT code (130 atoms): 1,422 s on 16 vCPUs (Intel Xeon)."]}